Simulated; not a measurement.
{"formula": "Tl2NiCl2F2", "space_group": "C2/m", "property": "magnetic ground state among collinear orders", "method": {"name": "r²SCAN+U+rVV10 (U = 2.4 eV on Ni)", "program": "dft", "known_error": "On oxides and halides with a U in our tests, it told rightly whether a magnet has a net moment or is an antiferromagnet in 158 of 184, missed measured ordered moments by 0.3 μB on average, and gave an order to 10 of 11 that really have none. Its competing phases and elements may have used any of our builds. Put on one zero, their energies agreed within 0.13 meV per atom in nine of ten, but about one magnetic run in fifty ended in another state."}, "notes": ["The moments are spins alone, and a site's is that within a sphere whose radius is about 0.4 of its atom's shortest bond.", "The values with spin–orbit coupling rest on a further run, with no atom moved and the spins started along c. All the others leave it out.", "In our tests on five chlorides and bromides, the gap in r²SCAN with a U was up to 1.5 eV too narrow. We have tested no fluoride, whose gap may be several eV too narrow."], "caution": "Some of these results are doubtful; see the notes after them.", "structure": {"cell": {"a": 12.323, "b": 3.6, "c": 7.629, "beta": 120.38}, "sites": [["Tl", "4i", 0.1725, 0, 0.7125], ["Ni", "2a", 0, 0, 0], ["Cl", "4i", 0.4467, 0, 0.7515], ["F", "4i", 0.1738, 0, 0.0534]], "relaxed_in": "r²SCAN+U+rVV10 (U = 2.4 eV on Ni)", "starting_structure": "a calculated one from the Alexandria database"}, "values": {"magnetic_order": "antiferromagnetic", "kind_of_order_is_decided_in_this_method": true, "net_moment_μB_per_formula_unit": 0.0, "site_moments_μB": {"Ni": [1.67, -1.67], "Cl": [0.07, -0.07], "F": [0.03, -0.03]}, "with_spin_orbit": {"sizes_of_spin_moments_μB": {"Ni": 1.67}}, "without_it_on_the_same_k_points": {"sizes_of_spin_moments_μB": {"Ni": 1.67}}, "list_of_orders": [{"order": "the ground state's order (spins opposed in none of the Ni–Ni pairs at 3.60 Å, none at 6.42 Å and 2/3 at 7.20 Å)", "energy_meV_per_magnetic_atom": -0.7}, {"order": "spins opposed in none of the Ni–Ni pairs at 3.60 Å, all at 6.42 Å and 2/3 at 7.20 Å", "energy_meV_per_magnetic_atom": -0.6}, {"order": "spins opposed in none of the Ni–Ni pairs at 3.60 Å, all at 6.42 Å and none at 7.20 Å", "energy_meV_per_magnetic_atom": -0.3}, {"order": "parallel spins", "energy_meV_per_magnetic_atom": 0}, {"order": "spins opposed in all of the Ni–Ni pairs at 3.60 Å, half at 6.42 Å and 1/3 at 7.20 Å", "energy_meV_per_magnetic_atom": 4.8}]}, "ground_state": {"method": "r²SCAN+U+rVV10", "program": "dft", "energy_above_hull_meV_per_atom": 45}, "notes_on_the_results": {"notes": ["By their coarse meshes of k-points, the list's energies can be several meV off.", "Spins are parallel out to 6.42 Å, and opposed in 2/3 of the Ni–Ni pairs at 7.20 Å and in all at 7.63 Å. The spins form alternating (001) layers, 6.6 Å apart.", "This is the lowest state found from eight collinear starts. The list's distances and energies, per Ni, are from rougher runs with fewer k-points, on the structure relaxed from parallel spins. With the full k-points, and relaxed only where that promised a gain, this state lies 0.8 meV per Ni below parallel spins. Relaxing this order promised next to no gain, so its structure is the one to which the parallel start relaxed. The list leaves out further states, from +1.5 up."]}}